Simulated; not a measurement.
{"material": "amorphous Al₄₁Si₂₆Mg₁₉Sr₁₄ oxide", "nominal_atomic_percent": {"Al": 16.63, "Mg": 7.71, "O": 59.43, "Si": 10.55, "Sr": 5.68}, "how_its_cells_were_made": "The learned potential PET-MAD-S 1.6 cooled 6 melts of about 98 atoms (starting temperature 3700 to 4100 K) at 81 to 89 K/ps, with its pressure corrected to DFT's, to 45% of their starting temperature, and then to 300 K in a few ps. VASP, in r²SCAN+rVV10 without spin, then relaxed each glass's atoms and volume at 0 K. Springs kept the hot anions from pairing. So fast a quench leaves more disorder than a real glass has, and the composition may really crystallise or unmix.", "cell": "Number 1 of 6. One cell's values scatter about the glass's.", "atoms_in_the_cell": {"Al": 16, "Mg": 8, "O": 58, "Si": 10, "Sr": 6}, "structure": {"method": "A learned potential's quench, last relaxed in r²SCAN+rVV10 by our DFT code.", "cubic_cell_side_angstrom": 10.801, "positions_angstrom": {"Al": [[1.46, 8.42, 6.27], [9.12, 3.72, 1.73], [7.9, 2.49, 9.87], [7.86, 0.15, 5.89], [10.31, 8.49, 9.19], [2.44, 1.5, 10.77], [4.34, 5.74, 2.87], [6.02, 7.47, 0.34], [3.23, 4.41, 0.58], [5.11, 3.49, 9.11], [8.17, 3.22, 4.87], [8.75, 10.48, 8.18], [3.26, 10.7, 5.59], [1.05, 6.07, 7.55], [3.99, 9.55, 9.75], [10.36, 0.19, 10.16]], "Mg": [[6.59, 8.55, 8.52], [0.55, 5.7, 1.53], [10.63, 9.04, 1.93], [5.32, 0.72, 8.07], [0.42, 3.36, 9.98], [6.56, 4.28, 0.94], [9.43, 1.09, 3.44], [0.5, 0.49, 7.09]], "O": [[2.92, 8.28, 10.16], [7.46, 4.33, 10.02], [9.44, 0.23, 6.64], [10.1, 7.18, 1.85], [4.98, 6.84, 1.59], [5.6, 9.07, 10.43], [10.72, 10.18, 8.63], [10.01, 9.5, 0.13], [4.85, 4.2, 10.7], [7.99, 2.56, 0.89], [0.29, 7.69, 7.42], [8.67, 0.72, 9.68], [6.53, 6.77, 9.54], [4.53, 9.51, 5.39], [0.46, 7.25, 9.98], [9.34, 3.52, 6.23], [1.77, 10.12, 6.26], [3.19, 3.35, 5.42], [0.11, 4.71, 8.08], [2.43, 6.1, 8.64], [2.71, 1.34, 1.7], [10.53, 4.09, 0.83], [3.06, 0.39, 3.95], [6.34, 9.68, 2.74], [2.37, 3.22, 10.45], [9.25, 3.09, 3.38], [6.22, 2.09, 9.22], [7.05, 10.68, 7.48], [7.93, 5.13, 4.6], [5.86, 4.72, 8.06], [8.97, 10.04, 2.78], [6.31, 3.38, 5.03], [7.72, 9.41, 5.08], [5.27, 5.93, 4.48], [5.89, 4.39, 2.72], [3.76, 3.21, 8.03], [7.65, 7.76, 0.9], [3.01, 6.74, 3.66], [8.2, 5.3, 1.76], [2.26, 5.92, 0.46], [3.57, 0.43, 9.92], [5.86, 7.62, 6.88], [0.57, 1.19, 3.43], [9.31, 3.01, 8.87], [4.62, 9.53, 8.06], [1.6, 9.78, 2.25], [1.59, 5.72, 5.88], [3.37, 4.35, 2.31], [8.39, 5.44, 7.87], [7.96, 1.41, 4.74], [1.5, 2.11, 6.96], [0.9, 7.91, 4.69], [8.59, 8.72, 8.57], [4.0, 1.12, 6.59], [0.7, 1.38, 10.46], [0.71, 5.44, 3.46], [3.13, 7.81, 6.66], [8.02, 7.59, 3.39]], "Si": [[2.06, 6.93, 9.99], [6.4, 4.8, 4.22], [3.06, 2.49, 6.78], [7.06, 5.39, 8.88], [7.69, 9.22, 3.48], [9.45, 4.13, 7.71], [8.53, 6.88, 1.95], [1.86, 0.47, 2.8], [1.55, 6.45, 4.35], [4.56, 8.56, 6.7]], "Sr": [[4.0, 8.88, 2.9], [0.73, 3.41, 4.74], [8.33, 7.15, 5.88], [4.43, 2.47, 3.49], [7.52, 10.3, 0.69], [4.09, 5.45, 6.59]]}}, "density": {"method": "The volume that VASP's r²SCAN+rVV10 gave after the learned potential's quench.", "known_error": "It was 4% from the measured density (root mean square) in 45 oxide glasses and dense films.", "g_per_cm3": 3.11}, "thermal_conductivity": {"method": "Calculated by the harmonic theory of Allen and Feldman, in r²SCAN+rVV10 without spin, by our plane-wave PAW DFT code. That relaxed the cell's atoms again at its volume, to 0.003 eV/Å, and found its force constants by perturbation theory, at 500 eV and Γ. They were interpolated to 4×4×4 wavevectors, with the long-ranged forces of the Born charges. A mode's diffusivity sums its couplings to the others by the heat flux, and we gave that sum's delta function a Gaussian's standard deviation of 1.4 meV, which is four spacings of the lower half of the modes. The modes have Bose–Einstein statistics, and the structure is frozen at every temperature. Anharmonicity, the long free paths of sound waves, any electrons' heat and a film's interfaces are left out.", "known_error": "It usually reads low, and it failed its check on films. For about 55 bulk oxide glasses at room temperature, it gave a median 0.8 of the measured value, and 0.65 to 1.1 for eight in ten. About a quarter of those were measured as diffusivities, which we multiplied by our own heat capacities. For 19 oxide and nitride films the median was 0.8 too, but that range was 0.5 to 1.6, and it predicted the changes between one laboratory's films no better than assuming none. In–Zn and In–Ga–Zn oxides read 0.45 to 0.75, and no oxide of Hf or Zr could be checked. Other temperatures are nearly unchecked, and the cold values can be much lower still, as Si₃N₄'s was at 100 K.", "at_300_k_w_per_m_k": 0.939, "along_x_y_and_z_at_300_k_w_per_m_k": [0.891, 0.98, 0.946], "by_temperature_w_per_m_k": {"100 K": 0.433, "150 K": 0.63, "200 K": 0.769, "250 K": 0.868, "300 K": 0.939, "400 K": 1.03, "500 K": 1.08, "600 K": 1.12}}, "dielectric_response": {"method": "Perturbation theory in r²SCAN+rVV10 by our DFT code, on a shifted 2×2×2 mesh, with the ions' part from the harmonic modes at Γ. One soft mode can dominate that part in a cell.", "known_error": "These weren't themselves checked against measurements. In 356 oxide cells both constants were a median 2% above those of a method in VASP, whose static constant erred by about 25% against measured oxides. That one was 1.6 to 1.8 times too high for five of nine films with much La or Zr, and only 0.4 to 0.6 of the four highest measured constants, those of Nb₂O₅, SrTa₂O₆, LaLuO₃ and a bismuth borate.", "electronic_dielectric_constant": 2.63, "static_dielectric_constant": 7.77, "mean_born_charges_e": {"Al": 2.61, "Mg": 2.01, "O": -1.76, "Si": 2.95, "Sr": 2.44}}, "run_times": ["r²SCAN+rVV10 relaxation, perturbation theory with a field and Allen–Feldman sums in our DFT code (98 atoms): 511 s on 16 vCPUs (AMD EPYC)."]}